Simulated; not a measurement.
{"formula": "ScIr2", "space_group": "Fd-3m", "property": "plasma frequency and Fermi velocity", "method": {"name": "r²SCAN", "program": "The DFT code and BoltzTraP2 26.3.1", "known_error": "In our tests on 28 metals, its plasma frequencies missed the measured ones by 13% in the median and were mostly too high, most of all in the magnets Fe and FeSn, at 1.7 and 2.6 times the measured."}, "notes": ["BoltzTraP2 interpolated the bands from 1140 irreducible k-points. The sums over the Fermi surface are at 300 K, without spin–orbit coupling. The plasma frequency is Drude's, unscreened. All electrons are taken to have one mean free path λ, which isn't calculated. Correlations that make electrons heavier are left out.", "The remaining notes are on the crystal's structure and ground state.", "A real form can lie above another if it is made at high pressure or temperature. DFT can also misrank two forms, as r²SCAN puts rutile above anatase, and hcp Co above bcc."], "caution": "The crystal's structure or ground state is in some doubt; see the notes after the results.", "structure": {"origin_choice": 2, "cell": {"a": 7.359}, "sites": [["Sc", "8a", 0.125, 0.125, 0.125], ["Ir", "16d", 0.5, 0.5, 0.5]], "relaxed_in": "r²SCAN", "starting_structure": "a measured one from the Crystallography Open Database"}, "values": {"plasma_frequency_eV": 2.79, "rms_fermi_velocity_1e5_m_per_s": 2.72, "resistivity_times_mean_free_path_1e-16_ohm_m2": 20.0}, "ground_state": {"method": "r²SCAN", "program": "dft", "energy_above_hull_meV_per_atom": 37, "magnetic_order": "none"}, "notes_on_the_results": {"notes": ["The remaining notes are on the crystal's structure and ground state.", "The crystal lies 37 meV per atom above another structure of this formula, one from OQMD in space group P6_3/mmc."]}, "run_times": {"this_property": ["r²SCAN single point with band energies, 7 runs (6 atoms, 432 k-points): from 4 s (bands at 35 k-points) to 16 s (bands at 320 k-points) on 4 vCPUs (AMD EPYC), summing to 68 s.", "r²SCAN single point with band energies, 2 runs (6 atoms, 432 k-points): 8 s (bands at 455 k-points) and 10 s (bands at 1,140 k-points) on 16 vCPUs (AMD EPYC).", "BoltzTraP2, band interpolation and Boltzmann transport, 5 runs (6 atoms, 6 bands): from 3 s (84 irreducible k-points) to 21 s (1,140 irreducible k-points) on 4 vCPUs (AMD EPYC), summing to 38 s.", "Together these used 12 vCPU-minutes."]}}